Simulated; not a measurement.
{"formula": "Mn15O20Br6", "space_group": "Fm-3m", "property": "lattice thermal conductivity", "of": {"temperature_K": 300}, "method": {"name": "the phonons' Boltzmann equation with three-phonon, four-phonon and isotope scattering but none by spins, and wave-like tunnelling between branches, on forces from r²SCAN+U", "program": "The DFT code, phono3py 4.13 and FourPhonon 1.3, with our own scripts for the force constants", "known_error": "In our test of r²SCAN near 300 K on 44 crystals that are bonded in three dimensions, it lay typically 13% above single crystals' measured values and 50% above polycrystals', and one in ten was off by a factor of 2. None of those was a metal or a magnet, or held hydrogen."}, "notes": ["The crystal is taken as perfectly ordered, and any mixing of its elements on one kind of site, as in a solid solution, would usually lower the conductivity, and greatly if their masses differ widely.", "The conductivity is a mean over directions, for the perfect lattice as it is at 0 K, whether or not that survives to this temperature.", "The force constants were fitted to the forces in 14 randomly displaced supercells, with Born charges found by perturbation theory with PBEsol+U, on the crystal as relaxed in that, with a U of 3.9 eV on Mn.", "The strongest bonds set the cubic forces' share, which says little of a loosely held atom.", "The carriers' medians are weighted by the heat that each mode carries, and that of the free path needn't be the product of the other two. These medians follow whichever modes still carry the heat, so more scattering can raise them.", "Branches are counted from the lowest at each wavevector.", "The phonons' mesh has 125 wavevectors, and a listed mode's share of the heat is that of all its equivalent wavevectors together. The modes nearest Γ also stand for the longer waves that the mesh misses, so their shares, and those of the lowest frequencies, depend on the mesh.", "Tunnelling between branches is in the conductivity, and is left out of the shares of the heat and of the medians.", "An element's sites are numbered in the order in which the structure lists them.", "The heat capacity and the diffusivity too are the vibrations' alone.", "Wavevectors q are in the reciprocal axes of the conventional cell.", "The remaining notes are on the crystal's structure and ground state.", "In our tests on oxides of divalent Mn or Ni, the gap in r²SCAN with a U was mostly too narrow, by up to 1.8 eV.", "r²SCAN+U can choose the wrong magnetic order, or give one to a crystal that really has none."], "caution": "Some of these results are doubtful; see the notes after them.", "structure": {"cell": {"a": 13.07}, "sites": [["Mn", "4a", 0, 0, 0], ["Mn", "8c", 0.25, 0.25, 0.25], ["Mn", "48h", 0, 0.1756, 0.1756], ["O", "32f", 0.1002, 0.1002, 0.1002], ["O", "48g", 0.1003, 0.25, 0.25], ["Br", "24e", 0.3019, 0, 0]], "relaxed_in": "r²SCAN+U (U = 1.7 eV on Mn)", "starting_structure": "a calculated one from the Materials Project"}, "values": {"conductivity_W_per_m_K": 5.9, "isotopically_pure_conductivity_W_per_m_K": 6.0, "conductivity_in_100_nm_grains_W_per_m_K": 3.5, "frequency_below_which_heat_is_carried_in_100_nm_grains_cm-1": {"50%": 62, "90%": 244}, "percent_of_heat_by_the_lowest_three_branches_in_100_nm_grains": 63, "lattice_thermal_diffusivity_mm2_per_s": 2.5, "isochoric_heat_capacity_MJ_per_m3_K": 2.38, "heat_carriers": {"median_free_path_nm": 70, "median_speed_km_per_s": 3.2, "median_lifetime_ps": 23, "percent_of_heat_capacity_that_carries_half_the_heat": 0.55}, "frequency_below_which_heat_is_carried_cm-1": {"50%": 57, "90%": 173}, "percent_of_heat_by_frequency_cm-1": {"0 to 50": 27, "50 to 100": 56, "100 to 150": 4, "150 to 200": 5, "200 to 250": 3, "250 to 300": 2, "over 300": 3}, "percent_of_heat_by_branch": {"1": 27, "2": 28, "3": 22, "4": 0, "5": 3, "6": 0, "7 to 123": 20}, "modes_that_carry_the_most_heat": [{"branch": 3, "at": "q = (1/5, 1/5, 1/5)", "equivalent_wavevectors": 8, "frequency_cm-1": 57, "speed_km_per_s": 5.9, "lifetime_ps": 26, "percent_of_heat": 14.4}, {"branch": 3, "at": "q = (2/5, 0, 0)", "equivalent_wavevectors": 6, "frequency_cm-1": 62, "speed_km_per_s": 5.3, "lifetime_ps": 23, "percent_of_heat": 7.3}, {"branch": 1, "at": "q = (1/5, 1/5, 1/5)", "equivalent_wavevectors": 8, "frequency_cm-1": 30, "speed_km_per_s": 3.3, "lifetime_ps": 40, "percent_of_heat": 7.0}, {"branch": 2, "at": "q = (1/5, 1/5, 1/5)", "equivalent_wavevectors": 8, "frequency_cm-1": 30, "speed_km_per_s": 3.3, "lifetime_ps": 40, "percent_of_heat": 7.0}, {"branch": 1, "at": "q = (3/5, 1/5, 1/5)", "equivalent_wavevectors": 24, "frequency_cm-1": 57, "speed_km_per_s": 3.1, "lifetime_ps": 20, "percent_of_heat": 6.2}, {"branch": 2, "at": "q = (3/5, 1/5, 1/5)", "equivalent_wavevectors": 24, "frequency_cm-1": 58, "speed_km_per_s": 2.9, "lifetime_ps": 21, "percent_of_heat": 5.9}, {"branch": 2, "at": "q = (2/5, 2/5, 0)", "equivalent_wavevectors": 12, "frequency_cm-1": 52, "speed_km_per_s": 3.4, "lifetime_ps": 22, "percent_of_heat": 4.7}, {"branch": 2, "at": "q = (2/5, 0, 0)", "equivalent_wavevectors": 6, "frequency_cm-1": 37, "speed_km_per_s": 3.5, "lifetime_ps": 34, "percent_of_heat": 4.5}], "heat_capacity_weighted_anharmonic_linewidth_percent_of_frequency": 1.4, "cubic_forces_at_classical_thermal_displacements_percent_of_harmonic": 15, "four_phonon_percent_of_heat_carrying_phonons_scattering": 5, "tunnelling_percent_of_conductivity": 7}, "ground_state": {"method": "r²SCAN+U", "program": "dft", "energy_above_hull_meV_per_atom": 0, "magnetic_order": "antiferromagnetic"}, "notes_on_the_results": {"notes": ["These force constants put the top of the spectrum at 667 cm⁻¹, where frozen waves give 708, so the fit is doubtful.", "The forces are those of the antiferromagnetic state that was calculated, at 0 K. Its spins or orbitals then have less symmetry than the crystal, so the fit averages the force constants over their domains, and misses the harmonic forces by 4.8%. Heat that the spins carry is left out, and so is their scattering of phonons. That scattering would lower the lattice's part, above all where the spins are disordered. In our test at 300 K, MnF₂, MnO and MnTe, and NiO and Fe₂O₃ with a U, came out at 0.7 to 1.4 times their measured conductivities, but Cr₂O₃ at 3.4 times.", "The conductivity would be 5% higher without four-phonon scattering, and unchanged in the relaxation-time approximation.", "Our own correction for the longest sound waves, which phono3py's mesh samples poorly, gives 20% of the conductivity.", "The grains' walls are taken to scatter every phonon. The conductivity in grains includes 0.44 W/(m K) of tunnelling, which was calculated again with the walls' scattering added to the modes' widths.", "Tunnelling isn't calculated again for the mean values without four-phonon scattering and with one isotope of each element, but is held at 0.44 W/(m K).", "By the fitted force constants, the lowest optical mode at Γ is 82 cm⁻¹, with 91% of its kinetic energy on Br; and the lowest mode of the waves that double the cell, at L, is 63 cm⁻¹, moving the atoms mostly across the wavevector, with 46% of its kinetic energy on Mn (38% on Mn3), 37% on Br and 16% on O. A mode can be low because its atoms are heavy, so these shares needn't show which atom is held most loosely.", "A separate calculation of its harmonic spectrum, by frozen waves, found no imaginary mode at its own wavevectors.", "The remaining notes are on the crystal's structure and ground state.", "In its magnetic order, a distortion shifts atoms by up to 0.01 Å, which is averaged out in the structure that is given."]}, "run_times": {"this_property": ["Drawing of randomly displaced supercells: 6 s on 4 vCPUs (AMD EPYC).", "r²SCAN+U single point, 16 runs (spin-polarised): from 2.6 min (246 atoms, 2 k-points) to 29 min (328 atoms, 2 k-points) on 16 vCPUs (AMD EPYC), summing to 2.3 h.", "r²SCAN+U single point, 2 runs (410 atoms, 2×2×2 k-mesh, spin-polarised): 18 to 24 min each on 32 vCPUs.", "PBEsol+U single point, 8 runs (82 atoms, spin-polarised): from 19 s (8 k-points) to 72 s (36 k-points) on 16 vCPUs (AMD EPYC), summing to 4.6 min.", "PBEsol+U search for the lowest filling of the orbitals (82 atoms, 4 k-points, spin-polarised, light settings): 71 s on 4 vCPUs (AMD EPYC).", "PBEsol+U relaxation (82 atoms, 36 k-points, spin-polarised, 6 steps): 2.3 min on 16 vCPUs (AMD EPYC).", "PBEsol+U single point with band energies, 2 runs (82 atoms, 36 k-points, spin-polarised): 2.6 min (bands at 20 k-points) and 2.9 min (bands at 30 k-points) on 16 vCPUs (AMD EPYC).", "PBEsol+U DFPT permittivity and Born charges with their ground state (82 atoms, 36 k-points, further k-points of its own for the field's response, spin-polarised): 15 min on 16 vCPUs (AMD EPYC).", "phono3py and FourPhonon, phonon Boltzmann transport with three-phonon scattering and randomly sampled four-phonon processes, after a fit of force constants to given forces (41 atoms, 125 three-phonon q-points): 3.2 min on 16 vCPUs (AMD EPYC).", "Together these used 67 vCPU-hours."]}}